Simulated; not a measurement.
{"formula": "CuMn2(PO4)3", "space_group": "P-1", "property": "electronic permittivity and Born charges", "method": {"name": "HSE06 perturbation theory, with the ions held, on the structure from r²SCAN+U (U = 1.7 eV on Mn)", "program": "dft", "known_error": "In our tests of HSE06 on 15 magnetic insulators, beside four in which it gave no value or didn't finish, the electronic permittivity was typically 6% from the measured one, and no crystal's mean error was much over 10%, except in two compounds of Eu, whose values were 20 and 51% too high."}, "notes": ["The remaining notes are on the crystal's structure and ground state.", "r²SCAN binds monovalent Cu in oxides too weakly against divalent Cu and the metal, by about 0.1 eV for each Cu atom in our test against measurement. So it makes Cu₂O unstable against CuO and Cu, though the real one is stable.", "r²SCAN+U can choose the wrong magnetic order, or give one to a crystal that really has none.", "With a U, an order of the d orbitals can distort a crystal far more than it really does."], "caution": "The crystal's structure or ground state is in some doubt; see the notes after the results.", "structure": {"cell": {"a": 8.076, "b": 8.341, "c": 8.351, "alpha": 60.43, "beta": 61.3, "gamma": 87.26}, "sites": [["Cu", "1a", 0, 0, 0], ["Cu", "1e", 0.5, 0.5, 0], ["Mn", "2i", 0.0603, 0.3525, 0.2953], ["Mn", "2i", 0.4307, 0.1385, 0.7166], ["P", "2i", 0.2425, 0.0472, 0.1985], ["P", "2i", 0.2601, 0.7627, 0.7699], ["P", "2i", 0.2755, 0.4763, 0.4661], ["O", "2i", 0.0552, 0.689, 0.8366], ["O", "2i", 0.0729, 0.8843, 0.3946], ["O", "2i", 0.0945, 0.4917, 0.6326], ["O", "2i", 0.2228, 0.0931, 0.9991], ["O", "2i", 0.2365, 0.919, 0.8298], ["O", "2i", 0.2533, 0.2324, 0.1964], ["O", "2i", 0.2623, 0.4888, 0.2817], ["O", "2i", 0.2939, 0.2725, 0.5902], ["O", "2i", 0.3347, 0.6072, 0.8909], ["O", "2i", 0.392, 0.8651, 0.5234], ["O", "2i", 0.4444, 0.0147, 0.1518], ["O", "2i", 0.4547, 0.6338, 0.3488]], "relaxed_in": "r²SCAN+U (U = 1.7 eV on Mn)", "starting_structure": "a calculated one from the Alexandria database"}, "values": {"electronic_permittivity": null, "refractive_index": null, "principal_refractive_indices": null, "birefringence": null, "reflectance_below_the_gap": null, "electronic_polarisability_Å3_per_formula_unit": null, "electronic_permittivity_tensor": null, "born_charges_e": null}, "ground_state": {"method": "r²SCAN+U", "program": "dft", "energy_above_hull_meV_per_atom": 50, "magnetic_order": "ferrimagnetic", "kind_of_order_is_decided_in_this_method": false}, "notes_on_the_results": {"notes": ["No permittivity is given. In HSE06 the crystal doesn't keep its magnetic order.", "The remaining notes are on the crystal's structure and ground state.", "The crystal's relaxation moved far from the starting structure.", "The crystal's relaxation began in space group R-3c with 36 atoms in the primitive cell, and didn't keep that symmetry.", "The magnetic order is undecided, since the lowest states are too close to rank with confidence.", "The crystal has moments on Cu, which has no U, and in our tests on such compounds the gap in r²SCAN+U was typically a third of HSE06's."]}, "run_times": {"this_property": ["HSE06 single point (36 atoms, 3×3×3 k-mesh, spin-polarised): 22 min on 16 vCPUs (Intel Xeon)."]}}